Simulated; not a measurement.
{"formula": "Tl2PbV3F12", "space_group": "C2/m", "property": "Bader charges", "method": {"name": "r²SCAN+U (U = 1 eV on V), with Bader's analysis of the density", "program": "our DFT code", "known_error": "In our tests on over 100 crystals, our DFT code's and VASP's mean charges of an element differed by 0.01 e in the median, and by about 0.3 e at most, in perchlorates, where our DFT code's match a calculation with all the electrons."}, "notes": ["Sites are numbered by element in the order of the structure's list, and are given only where an element's atoms differ by 0.05 e or more.", "A Bader charge is not an oxidation state: in a salt it's usually smaller, and in an alloy it also counts how the atoms share the space.", "Our own script averages the atoms' charges, and gives any maximum of the density on a bond between two like atoms of a non-metal or metalloid to those atoms.", "Electrons between the atoms, as in an electride, count as an atom's unless the density has a maximum there.", "The values leave out spin–orbit coupling.", "The remaining notes are on the crystal's structure and ground state.", "r²SCAN+U can choose the wrong magnetic order, or give one to a crystal that really has none.", "With a U, an order of the d orbitals can distort a crystal far more than it really does."], "caution": "The crystal's structure or ground state is in some doubt; see the notes after the results.", "values": {"mean_charges_e": {"Tl": 0.9, "Pb": 1.64, "V": 1.97, "F": -0.78}, "charges_of_unlike_sites_e": {"V1": 2.12, "V2": 1.9}, "mean_basin_volumes_Å3": {"Tl": 32.3, "Pb": 20.7, "V": 8.4, "F": 14.3}}, "structure": {"cell": {"a": 12.85, "b": 7.484, "c": 7.036, "beta": 122.89}, "sites": [["Tl", "4i", 0.3562, 0, 0.1294], ["Pb", "2a", 0, 0, 0], ["V", "2c", 0, 0, 0.5], ["V", "4f", 0.25, 0.25, 0.5], ["F", "4i", 0.1328, 0, 0.8052], ["F", "4i", 0.3065, 0, 0.5591], ["F", "8j", 0.0754, 0.1808, 0.4097], ["F", "8j", 0.1828, 0.213, 0.1727]], "relaxed_in": "r²SCAN+U (U = 1 eV on V)", "starting_structure": "a calculated one from the Alexandria database"}, "ground_state": {"method": "r²SCAN+U", "program": "our DFT code", "energy_above_hull_meV_per_atom": 7, "magnetic_order": "ferrimagnetic", "kind_of_order_is_decided_in_this_method": false}, "notes_on_the_results": {"notes": ["The remaining notes are on the crystal's structure and ground state.", "The crystal's relaxation moved far from the starting structure.", "The crystal's relaxation began in space group R-3m with 18 atoms in the primitive cell, and didn't keep that symmetry.", "The magnetic order is undecided, since the lowest states are too close to rank with confidence.", "Against the structure on which the magnetic orders were first compared, the lowest one's relaxation strains the crystal by up to 5.3% and shifts atoms by up to 0.64 Å.", "The ground state's Fermi level lies about 0.3 eV above a gap of about 0.5 eV, with 1 electron between them for every 18 atoms, and about 0.4 eV below a gap of about 1.0 eV, with 2 holes between them for every 18 atoms.", "The crystal comes out as a metal with its U, which suits insulators: a U favours moments, and an order of charges or orbitals that would open a gap can be missed."]}, "run_times": {"this_property": ["Our DFT code, r²SCAN+U single point with Bader charges (18 atoms, 400 k-points, spin-polarised): 1.8 min on 16 vCPUs (Intel Xeon)."]}}